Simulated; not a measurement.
{"step": "Al(N(CH3)2)Cl* → Al(N(CH3)2)* + Cl*", "face": "θ-CuAl₂(101)", "about": "Part of a network of reactions for the thermal atomic layer deposition of CuAl2 on itself. The slab was cut from the crystal at rev-vdW-DF2's lattice (a = 6.044, c = 4.870 Å), and is 6.3 Å thick, with its lowest 42% of atoms held and Al and Cu outermost. In rev-vdW-DF2 its surface energy is 20% above that of the lowest face that was tried, (001), at chemical potentials midway between those of the film's equilibria with its two neighbouring solids. In rev-vdW-DF2's tests of this slab with Cl, CO and an adatom, a finer k-mesh than the energies' moved an energy of adsorption by up to 0.03 eV (2.5%), a wider cell (where the site was the same) by 0.01 eV (1.1%), and more held layers by 0.11 eV (10.4%), where the percentages are of those energies' mean size. By rev-vdW-DF2's static energies this ending would take up more Al even at the film's Al-poor limit, so a lone fragment here binds to a face that would probably be partly covered. The film is taken to be this form of the crystal, though it may grow in another, or be amorphous.", "method": "Plane-wave PAW DFT in our DFT code. rev-vdW-DF2 made the structures and vibrations, from starts that learned potentials proposed, and r²SCAN+rVV10, optB88-vdW and RPBE are single points on those structures. optB88-vdW is close kin to rev-vdW-DF2, so their agreement shows little, and RPBE has no dispersion, so it binds large fragments too weakly. A star marks what is adsorbed. Each fragment is alone in its cell on a clean face, where a film that grows is crowded and rough. Energies are electronic, with no zero-point energy unless they say so. The slab is Al48Cu24, with its lowest 30 atoms held, in a cell of 1.41 nm² by 25 Å, with a dipole correction. Its k-mesh is 2×2 shifted for structures and 3×3 shifted for energies, which are extrapolated from a Gaussian smearing of 0.2 eV. Each energy had a search for lower electronic states. rev-vdW-DF2's also tested for a magnet, and the other methods have spin only where it found one. Wavenumbers are with the slab held still, so by the reduced mass the stretch of a bond to one of its atoms is too low, by up to about half where that atom is much the lighter. Reactants and products are each at their lowest found, and apart, from runs that aren't among those timed here. Atoms count as bonded within 1.22 times the sum of their covalent radii plus 0.1 Å, and hollows of different stacking aren't told apart.", "search": "The learned potential PET-MAD began 18 scans and 40 guesses with the bonds half made, and refined the lowest, which it also tried at 24 other places. Another learned potential climbed from 32 copies of the lowest tops. DFT tried 3 of the lowest paths, and a lower one may exist. Moves between sites and conformers are taken to be faster than the step. One calculator jumped between all these structures, which is the likely cause of any warning on its trajectory's energy.", "known_errors": ["Against 15 barriers of small molecules on Ru, Rh, Ir and NiAl, derived from measurements (three are those of functionals that match molecular beams, one of them RPBE), the mean absolute error was 0.41 eV (46% of the mean size) in rev-vdW-DF2, 0.50 (55%) in r²SCAN+rVV10, 0.35 (39%) in optB88-vdW and 0.16 (18%) in RPBE. On average rev-vdW-DF2 put the 7 from the gas 0.56 eV (77%) too low, the 5 splittings on the surface 0.29 eV (31%) too low and the 3 recombinations 0.28 eV (22%) too high. In rev-vdW-DF2, 29 differences between them of over 0.2 eV (0.87 on average) were 58% off, and 86% had the right sign. So rev-vdW-DF2 missed our pass mark (0.2 eV and 25%, with differences under 50% off and 85% right in sign). RPBE met it. Trends between faces are barely tested. No measured case had a halogen, a precursor or a large ligand, or was on Mo or a silicide.", "In all 26 whole reactions that were checked against tabulated enthalpies (of metal halides, carbonyls and RuO₄), all four methods put the way from the gaseous precursor to the film too far uphill, by a mean 1.6 to 1.9 eV a molecule (47% to 57% of the mean size). Their spread doesn't show this error, and how it's shared among the steps is unknown.", "A random 162 steps were searched again on PET-MAD alone, about three times as hard and from another seed. In rev-vdW-DF2 its top was over 0.1 eV lower (about 14% of a typical barrier) in 24, and that much higher in 11. Only 10 of the lower ones were converged saddles that lead to the products, and those were at most 0.5 eV lower.", "As a test of the program alone, VASP made r²SCAN+rVV10 single points on the same structures for 1099 steps of smaller fragments without spin. Its barriers differed from our DFT code's by a mean 0.004 eV (0.6% of their mean size), and by at most 0.03."], "outcome": "The top is a saddle that was converged on DFT's forces, with a negative curvature along its mode. DFT relaxations from its two sides gave the structures before and after it. Those could stop at 0.05 eV/Å, so either may be a shelf and no true minimum.", "top_above_the_reactants_eV": {"rev-vdW-DF2": 0.77, "r²SCAN+rVV10": 0.86, "optB88-vdW": 0.78, "RPBE": 0.86, "range": "0.09 eV, 11% of their mean size (0.09 eV without RPBE)"}, "reaction_energy_eV": {"rev-vdW-DF2": 0.24, "r²SCAN+rVV10": 0.12, "optB88-vdW": 0.32, "RPBE": 0.27, "range": "0.20 eV, 84% of their mean size (0.20 eV without RPBE)", "signs": "agree"}, "rates": {"about": "By transition-state theory, at kT/h over the highest in free energy of the top and the two sides, with no tunnelling, diffusion or count of equivalent paths. Where two fragments meet, a constant is per site, and is to be multiplied by both coverages. The adsorbate's atoms vibrate harmonically on a rigid slab, with imaginary modes and those under 50 cm⁻¹ raised to that, which understates the entropy of what is loosely bound.", "°C": [200, 300, 400], "forward": {"rev-vdW-DF2_zero_point_change_to_the_top_eV": -0.03, "rev-vdW-DF2_prefactor_over_the_top_at_300_°C_per_s": "4.6e+12", "log10_rate_constant_per_s": {"rev-vdW-DF2": [4.7, 6.2, 7.1], "r²SCAN+rVV10": [3.8, 5.4, 6.5], "optB88-vdW": [4.6, 6.0, 7.0], "RPBE": [3.8, 5.4, 6.5], "range": [0.9, 0.8, 0.6], "range_without_RPBE": [0.9, 0.8, 0.6]}}, "backward": {"rev-vdW-DF2_zero_point_change_to_the_top_eV": -0.01, "rev-vdW-DF2_prefactor_over_the_top_at_300_°C_per_s": "5.2e+12", "log10_rate_constant_per_s": {"rev-vdW-DF2": [7.2, 8.2, 8.9], "r²SCAN+rVV10": [4.9, 6.3, 7.3], "optB88-vdW": [7.9, 8.7, 9.3], "RPBE": [6.5, 7.6, 8.4], "range": [3.0, 2.4, 2.0], "range_without_RPBE": [3.0, 2.4, 2.0]}}}, "in_rev-vdW-DF2": {"apart": {"Al(N(CH3)2)Cl*": "Al to 1 Al and 1 Cu; N to 1 Al", "Al(N(CH3)2)*": "Al to 5 Al and 1 Cu; N to 1 Al", "Cl*": "Cl to 1 Al and 1 Cu"}, "along_the_path": {"before": {"eV_against_the_top_on_the_structures_mesh": -0.74, "parting_Al1–Cl11_Å": 2.15, "bonded": "Al to 2 Al and 1 Cu; N to 1 Al"}, "top": {"eV_against_the_top_on_the_structures_mesh": 0.0, "parting_Al1–Cl11_Å": 3.01, "bonded": "Al to 4 Al and 1 Cu; N to 1 Al; Cl to 1 Al"}, "after": {"eV_against_the_top_on_the_structures_mesh": -0.58, "parting_Al1–Cl11_Å": 5.45, "bonded": "Al to 5 Al and 1 Cu; N to 1 Al; Cl to 1 Al and 1 Cu"}}, "at_the_top": {"bonds_to_the_slab_Å": {"Al1–Cu(s)": [2.32], "Al1–Al(s)": [2.74, 2.82, 3.04, 3.05], "N6–Al(s)": [2.09], "Cl11–Al(s)": [2.29]}, "own_bonds_Å": {"Al1–N6": 1.94, "C2–N6": 1.49, "N6–C7": 1.49}, "bader_charge_e": -0.61, "bader_charges_e": {"Al1": 1.1, "C2": 0.27, "N6": -1.53, "C7": 0.27, "Cl11": -0.82}, "work_function_eV": {"clean": 4.6, "with_it": 4.17}, "d_band_centre_of_the_bonded_atoms_when_clean_eV": -3.3, "largest_move_of_a_slab_atom_Å": 0.4, "wavenumbers_cm-1": "92i 52 85 91 135 139 178 191 213 230 248 269 350 408 528 861 1001 1072 1079 1132 1197 1383 1409 1413 1431 1434 1450 2910 2915 2979 2983 2988 3005", "structure_Å": "Al1 0.00 0.00 1.03; C2 -2.31 0.29 2.67; H3 -2.42 1.25 2.13; H4 -3.32 -0.07 2.93; H5 -1.75 0.47 3.60; N6 -1.61 -0.71 1.82; C7 -1.45 -1.96 2.63; H8 -0.85 -1.76 3.53; H9 -2.43 -2.34 2.93; H10 -0.94 -2.73 2.03; Cl11 2.06 -1.76 2.35; Al(s) -0.50 0.55 -1.92; Al(s) 0.59 -1.94 -0.94; Cu(s) 1.76 0.44 -0.42; Al(s) 0.18 2.52 -0.01; Al(s) -2.66 -1.13 0.07; Al(s) 3.04 -1.55 0.28"}}, "run_times": ["a search for a fragment's poses with the learned potential PET-MAD (83 atoms): 517 s on 16 vCPUs (AMD EPYC).", "a search for a step's saddles with the learned potential PET-MAD (83 atoms): 392 s on 16 vCPUs (Intel Xeon).", "rev-vdW-DF2 search for a saddle and its ends in our DFT code, with the learned potential PET-MAD choosing the steps (83 atoms): 750 s on 16 vCPUs (AMD EPYC).", "rev-vdW-DF2 relaxation of a slab in our DFT code (72 atoms): 53 s on 16 vCPUs (Intel Xeon).", "rev-vdW-DF2 single point on a slab in our DFT code, with a search for lower electronic states, 3 runs (72 to 83 atoms): 18 to 526 s each on 16 vCPUs (AMD EPYC, Intel Xeon).", "r²SCAN+rVV10 single point on a slab in our DFT code, with a search for lower electronic states, 2 runs (72 to 83 atoms): 272 to 322 s each on 16 vCPUs (Intel Xeon).", "optB88-vdW single point on a slab in our DFT code, with a search for lower electronic states, 2 runs (72 to 83 atoms): 32 to 105 s each on 16 vCPUs (Intel Xeon).", "RPBE single point on a slab in our DFT code, with a search for lower electronic states, 2 runs (72 to 83 atoms): 27 to 50 s each on 16 vCPUs (AMD EPYC, Intel Xeon).", "searches for saddles and their ends with a learned potential, and not DFT (83 atoms): 21 s on one shared H100.", "rev-vdW-DF2 force constants of an adsorbate by finite differences in our DFT code, 2 runs (83 atoms): 792 to 1,325 s each on 16 vCPUs (Intel Xeon)."]}